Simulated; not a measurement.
{"formula": "RbCuO", "space_group": "I4/mmm", "property": "Seebeck coefficient against doping and temperature", "of": {"carriers": "holes"}, "method": {"name": "Boltzmann equation at a constant relaxation time, on r²SCAN's bands with spin–orbit coupling", "program": "The DFT code and BoltzTraP2 26.3.1", "known_error": "In our only tests with gaps over 1 eV in r²SCAN, on three oxides and TiCoSb, whose gaps reach 2.2 eV, it fell short of all 14 measured coefficients, typically by a third."}, "notes": ["BoltzTraP2 interpolated the bands from 92 k-points that symmetry leaves distinct, and misses further points near the edges by about 1 meV.", "Each mass is that of one parabolic band with as many holes and the same conductivity or Seebeck coefficient.", "While one sign of carrier conducts, the coefficient depends on how the relaxation time changes with energy, and not on its length. The second set of values has scattering in proportion to the density of states, which in doped crystals missed measurements by more, nearly always falling short, and sometimes had the wrong sign.", "The highest power factor is sought among the dopings of 10¹⁷ to 10²¹ per cm³ that give the coefficient the carriers' own sign, and leave the Fermi level within 0.5 eV of the gap.", "Doping only moves the Fermi level in the static crystal's bands, which is crude at 10²¹ per cm³. Phonon drag and polarons are left out, and whether the crystal can be so doped or so heated isn't calculated.", "The remaining notes are on the crystal's structure and ground state.", "r²SCAN puts Cu's and Ag's filled d levels too high, so such a compound's gap is typically 0.8 to 1.5 eV too narrow, and can close."], "caution": "Some of these results are doubtful; see the notes after them.", "structure": {"cell": {"a": 9.477, "c": 5.822}, "sites": [["Rb", "8i", 0.3047, 0, 0], ["Cu", "8h", 0.3645, 0.3645, 0], ["O", "8j", 0.2286, 0.5, 0]], "relaxed_in": "r²SCAN", "starting_structure": "a measured one from the Crystallography Open Database"}, "values": {"net_doping_per_cm3": [1e+18, 1e+19, 1e+20, 1e+21], "seebeck_coefficient_microvolt_per_K": {"300 K": [747, 548, 349, 141], "600 K": [762, 564, 365, 156], "900 K": [716, 574, 376, 170]}, "seebeck_coefficient_with_scattering_by_density_of_states_microvolt_per_K": {"300 K": [764, 566, 367, 158], "600 K": [772, 574, 374, 165], "900 K": [171, 574, 384, 178]}, "seebeck_coefficient_by_axis_microvolt_per_K": {"a": {"300 K": [684, 485, 285, 71], "600 K": [766, 570, 373, 195], "900 K": [-267, 736, 567, 399]}, "c": {"300 K": [748, 550, 350, 142], "600 K": [762, 564, 364, 156], "900 K": [766, 571, 372, 164]}}, "conductivity_over_relaxation_time_1e18_per_ohm_m_s": {"300 K": [0.0034, 0.034, 0.34, 3.1], "600 K": [0.0025, 0.025, 0.25, 2.2], "900 K": [0.0019, 0.019, 0.18, 1.6]}, "conductivity_over_relaxation_time_by_axis_1e18_per_ohm_m_s": {"a": {"300 K": [0.0001, 0.001, 0.0098, 0.065], "600 K": [5.2e-05, 0.00052, 0.0051, 0.041], "900 K": [0.00014, 0.00061, 0.006, 0.06]}, "c": {"300 K": [0.01, 0.1, 1.0, 9.3], "600 K": [0.0074, 0.074, 0.73, 6.6], "900 K": [0.0055, 0.054, 0.54, 4.8]}}, "undoped_seebeck_coefficient_microvolt_per_K": {"900 K": -819}, "undoped_seebeck_coefficient_with_scattering_by_density_of_states_microvolt_per_K": {"900 K": -822}, "undoped_seebeck_coefficient_by_axis_microvolt_per_K": {"a": {"900 K": -902}, "c": {"900 K": -25}}, "undoped_conductivity_over_relaxation_time_1e18_per_ohm_m_s": {"900 K": 0.0016}, "undoped_conductivity_over_relaxation_time_by_axis_1e18_per_ohm_m_s": {"a": {"900 K": 0.0022}, "c": {"900 K": 0.00045}}, "undoped_carriers_of_each_sign_per_cm3": {"900 K": 3.8e+16}, "fermi_level_below_the_valence_band_top_eV": {"300 K": [-0.18, -0.12, -0.06, 0.01], "600 K": [-0.4, -0.28, -0.16, -0.02], "900 K": [-0.62, -0.44, -0.26, -0.07]}, "conductivity_mass_in_electron_masses": {"300 K": [8.3, 8.3, 8.3, 9.0], "600 K": [11, 11, 11, 13], "900 K": [15, 15, 15, 17]}, "seebeck_mass_in_electron_masses": {"300 K": [7.1, 7.1, 7.0, 5.6], "600 K": [4.0, 4.0, 3.9, 3.2], "900 K": [2.9, 2.9, 2.9, 2.4]}, "highest_power_factor_over_relaxation_time_1e10_W_per_m_K2_s": {"300 K": 7.0, "600 K": 5.9, "900 K": 4.9}, "doping_at_that_power_factor_per_cm3": {"300 K": 6e+20, "600 K": 6e+20, "900 K": 7e+20}, "seebeck_coefficient_at_that_power_factor_microvolt_per_K": {"300 K": 192, "600 K": 200, "900 K": 202}, "gap_of_these_bands_eV": 1.49}, "ground_state": {"method": "r²SCAN", "program": "dft", "energy_above_hull_meV_per_atom": 0, "magnetic_order": "none"}, "notes_on_the_results": {"notes": ["The undoped crystal's own electrons and holes change the coefficient by 10 μV/K or more up to 10¹⁸ per cm³ at 900 K, and the second set's often at heavier doping and lower temperature too. Those values hang on the gap, and on giving electrons and holes the same relaxation time. r²SCAN usually makes a gap too narrow.", "The holes are so heavy that they may hop rather than move in bands, which the calculation assumes.", "The bands have a gap of 1.49 eV, against a gap of 1.49 eV without spin–orbit coupling.", "Within 0.3 eV of their top, the valence bands have maxima at the zone-boundary point k = (1, 0, 0) (one valley) and at Γ (one valley, 0.28 eV lower). Here k is in the reciprocal axes of the conventional cell. Valleys with a barrier of under 15 meV between them count as one.", "The undoped values hang on the gap, and the coefficient above all on the assumption that electrons and holes have the same relaxation time. At 900 K they hold only for a perfect crystal, since a real one's defects can outnumber so few carriers. At 900 K the coefficient can be tens of μV/K off, since the sums count no state over 18 kT from the Fermi level. At 300 and 600 K the gap is too wide for the sums to give them.", "The values without an axis are for grains of all orientations side by side. It can conduct under 5% as well in the plane of a and b as it does at best, so the coefficient there is of little use, and a few carriers of the other sign can set it."]}, "run_times": {"this_property": ["r²SCAN+SOC single point with band energies, 3 runs (12 atoms, 32 k-points): from 15 s (bands at 26 k-points) to 42 s (bands at 30 k-points) on 16 vCPUs, summing to 74 s.", "BoltzTraP2, band interpolation and Boltzmann transport (12 atoms, 9 bands, 92 irreducible k-points): 4 s on 4 vCPUs (AMD EPYC).", "BoltzTraP2, band interpolation and search for valleys (12 atoms, 9 bands, 92 irreducible k-points): 2 s on 4 vCPUs (AMD EPYC).", "Together these used 20 vCPU-minutes."]}}